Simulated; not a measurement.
{"formula": "C5H5BO4", "space_group": "P2_1/c", "property": "Bader charges", "method": {"name": "r²SCAN+rVV10, with Bader's analysis of the density", "program": "our DFT code", "known_error": "In our tests on over 100 crystals, our DFT code's and VASP's mean charges of an element differed by 0.01 e in the median, and by about 0.3 e at most, in perchlorates, where our DFT code's match a calculation with all the electrons."}, "notes": ["Sites are numbered by element in the order of the structure's list, and are given only where an element's atoms differ by 0.05 e or more.", "A Bader charge is not an oxidation state: in a salt it's usually smaller, and in an alloy it also counts how the atoms share the space.", "Our own script averages the atoms' charges, and gives any maximum of the density on a bond between two like atoms of a non-metal or metalloid to those atoms.", "The remaining notes are on the crystal's structure and ground state.", "In a crystal of molecules, the gap in r²SCAN+rVV10 was typically 35 to 45% narrower than by G₀W₀ in our tests."], "structure": {"cell": {"a": 3.566, "b": 14.152, "c": 11.149, "beta": 96.02}, "sites": [["C", "4e", 0.0606, 0.1321, 0.1908], ["C", "4e", 0.0854, 0.7427, 0.9236], ["C", "4e", 0.129, 0.5976, 0.411], ["C", "4e", 0.2228, 0.6778, 0.4861], ["C", "4e", 0.4133, 0.6786, 0.6066], ["H", "4e", 0.1898, 0.1006, 0.2729], ["H", "4e", 0.2272, 0.5391, 0.0782], ["H", "4e", 0.2004, 0.5247, 0.4295], ["H", "4e", 0.2359, 0.0959, 0.7028], ["H", "4e", 0.4558, 0.7483, 0.6491], ["B", "4e", 0.0816, 0.6347, 0.9522], ["O", "4e", 0.0873, 0.2284, 0.1847], ["O", "4e", 0.1048, 0.0721, 0.6258], ["O", "4e", 0.2686, 0.6057, 0.0579], ["O", "4e", 0.4784, 0.1064, 0.839]], "relaxed_in": "r²SCAN+rVV10", "starting_structure": "a measured one from the Crystallography Open Database"}, "values": {"mean_charges_e": {"C": 0.25, "H": 0.34, "B": 2.32, "O": -1.31}, "charges_of_unlike_sites_e": {"C1": 0.4, "C2": -0.13, "C3": 0.02, "C4": -0.02, "C5": 0.98, "H1": 0.15, "H2": 0.64, "H3": 0.14, "H4": 0.66, "H5": 0.1, "O1": -1.15, "O2": -1.46, "O3": -1.46, "O4": -1.19}, "mean_basin_volumes_Å3": {"C": 10.1, "H": 4.0, "B": 1.9, "O": 16.8}}, "ground_state": {"method": "r²SCAN+rVV10", "program": "our DFT code", "energy_above_hull_meV_per_atom": 308, "magnetic_order": "none"}, "notes_on_the_results": {"notes": ["The remaining notes are on the crystal's structure and ground state.", "Its volume ends 5% smaller than in the measured structure from which it began. The calculation leaves out thermal and zero-point expansion."]}, "run_times": {"this_property": ["Our DFT code, r²SCAN+rVV10 single point with Bader charges (60 atoms, 72 k-points): 28 s on 16 vCPUs (AMD EPYC)."]}}